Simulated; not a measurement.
{"formula": "Ga3AlP4", "space_group": "P-43m", "property": "a dopant's or impurity's charge states, levels and formation energy", "of": {"defect": "Fe on Ga's site"}, "series": ["Guests on Ga's site in Ga3AlP4 (P-43m)", "Fe on Ga's site in different crystals"], "results": {"r²SCAN": {"method": {"name": "r²SCAN supercell at one k-point, searched from several starting structures in PBEsol, corrected for its size, and set against HSE06's band edges, with the energies of the states that are stable or nearly so from a larger supercell of 96 atoms", "program": "VASP 6.6.1 for the supercells and the alignment of the band edges, and our DFT code for the host's permittivities, gap in HSE06 and competing phases, with our own scripts for the search, the relaxations and the size correction", "known_error": "As it's run here, against 45 measured levels of 3d metals on a site (19 in Si or Ge), this method was 0.21 eV off on average, or 17% of the gap (101% at worst), and mostly too high, where guessing mid-gap is 24% off. Any that it didn't find in the gap (8) count as at its edge. That missed our pass mark, since it often mistook the change from one guest to another. As it's run here, 30 levels of 3d metals were 0.19 eV from measured ones on average, or 22% of their mean depth, and mostly too high. Any that it didn't find in the gap (1) count as at its edge. The tests of the method as it's run here weren't blind: the calculation, and our rules for which values count, were refined after results on those cases had been seen, though nothing was fitted to them. With earlier builds and no larger supercell, a blind test passed our mark on 28 levels of Ti to Cu, nearly all in tetrahedral semiconductors, whose depths were 0.18 eV from measured ones on average (21% of the mean depth), though both in gaps of over 3.5 eV were 0.8 eV too high. Formation energies were checked only for 8 interstitial 3d metals in Si, and were 0.43 eV (16%) from measured ones on average, and mostly too low.", "formation_energies": "They are VASP's, all lowered by 0.02 eV, which is our DFT code's difference from it on single points at a charge of −1, each with its own elements. That is because VASP's PAW files here are lighter."}, "values": {"host_band_gap_in_HSE06_eV": 2.29, "stable_charges": [0, -1, -2], "transition_levels": [{"charges": "0/-1", "above_valence_band_eV": 1.06, "below_conduction_band_eV": 1.23}, {"charges": "-1/-2", "above_valence_band_eV": 2.12, "below_conduction_band_eV": 0.17}], "formation_energy_with_fermi_level_at_valence_band_top_eV": {"0": 1.49, "-1": 2.54, "-2": 4.66}, "formation_energy_with_fermi_level_in_mid_gap_eV": 1.4, "growth_for_these_energies": {"favours_the_defect": "most", "chemical_potentials_from_elements_at_0_K_eV": {"Fe": -0.09, "Ga": -0.25}, "in_equilibrium_with": ["solid FeP from the Materials Project", "solid GaP from the Materials Project"]}, "unpaired_electrons": {"0": 5, "-1": 4, "-2": 3}, "further_charges_may_be_stable": true}, "bader_charges": {"method": "Bader's partition of r²SCAN's density in our DFT code, on VASP's structures and spins, in units of e. They are usually much smaller than formal charges.", "by_the_cell's_charge": {"0": {"guest": 0.94, "atom_that_it_replaces": 0.92, "nearest_neighbours": [{"element": "P", "count": 4, "mean_charge": -1.26, "in_the_perfect_crystal": -1.24}]}, "−1": {"guest": 0.8, "atom_that_it_replaces": 0.92, "nearest_neighbours": [{"element": "P", "count": 4, "mean_charge": -1.3, "in_the_perfect_crystal": -1.24}]}, "−2": {"guest": 0.55, "atom_that_it_replaces": 0.92, "nearest_neighbours": [{"element": "P", "count": 4, "mean_charge": -1.29, "in_the_perfect_crystal": -1.24}]}}}, "second_code": {"method": "Our DFT code repeated the stable states in r²SCAN as single points on VASP's structures and spins, with its own PAW files and its own energies of the elements. It then searched each for a lower electronic state, with the spin free and the atoms held. The structures, the band edges, any change in a larger supercell and any hydrogen-like estimate are taken from the first calculation, so those aren't checked.", "levels_above_valence_band": {"(0/−1)": {"VASP_eV": 1.06, "dft_eV": 1.05, "difference_as_percent_of_the_gap": -0.3}, "(−1/−2)": {"VASP_eV": 2.12, "dft_eV": 2.12, "difference_as_percent_of_the_gap": 0.2}}, "formation_energy_from_the_elements_in_mid_gap": {"VASP_eV": 1.58, "dft_eV": 1.55, "difference_as_percent": -1.5}, "search_by_charge": {"0": "It found no state more than 0.05 eV lower.", "−1": "It found no state more than 0.05 eV lower.", "−2": "It found no state more than 0.05 eV lower."}}}, "HSE06": {"method": {"name": "HSE06 supercell at one k-point, with the atoms relaxed from where r²SCAN left them after a search in PBEsol, and corrected for its size, with r²SCAN's changes of energy in a larger supercell of 96 atoms", "program": "Our DFT code, after the semilocal runs in VASP 6.6.1, with our own scripts for the search, the relaxations and the size correction", "known_error": "As it's run here, against 45 measured levels of 3d metals on a site (19 in Si or Ge), this method was 0.18 eV off on average, or 16% of the gap (101% at worst), where guessing mid-gap is 24% off. Any that it didn't find in the gap (7) count as at its edge. That missed our pass mark, since it often mistook the change from one guest to another. As it's run here, 30 levels of 3d metals were 0.18 eV from measured ones on average, or 21% of their mean depth. Any that it didn't find in the gap (5) count as at its edge. The tests of the method as it's run here weren't blind: the calculation, and our rules for which values count, were refined after results on those cases had been seen, though nothing was fitted to them."}, "values": {"host_band_gap_eV": 2.29, "stable_charges": [0, -1], "transition_levels": [{"charges": "0/-1", "above_valence_band_eV": 0.77, "below_conduction_band_eV": 1.52}], "capture_of_a_carrier": {"charge_before": 0, "captures": "electron", "zero_phonon_line_eV": 1.52, "relaxation_energy_eV": 0.12, "mean_phonon_energy_meV": null, "huang_rhys_factor": null, "classical_barrier_to_nonradiative_capture_eV": null, "emission_peak_if_radiative_eV": 1.41, "emission_width_at_300_K_eV": 0.18}}}, "DD-RSH-CAM": {"method": {"name": "DD-RSH-CAM supercell at one k-point, with the atoms relaxed from where r²SCAN left them after a search in PBEsol, and corrected for its size, with r²SCAN's changes of energy in a larger supercell of 96 atoms", "program": "Our DFT code, after the semilocal runs in VASP 6.6.1, with our own scripts for the search, the relaxations and the size correction", "known_error": "As it's run here, against 42 measured levels of 3d metals on a site (19 in Si or Ge), this method was 0.23 eV off on average, or 19% of the gap (89% at worst), where guessing mid-gap is 24% off. Any that it didn't find in the gap (7) count as at its edge. That missed our pass mark, since it often mistook the change from one guest to another. It gave no value for 3 more. As it's run here, 27 levels of 3d metals were 0.44 eV from measured ones on average, or 51% of their mean depth. We count that as a miss. Any that it didn't find in the gap (7) count as at its edge. It gave no value for 3 more, which may be the harder ones. The tests of the method as it's run here weren't blind: the calculation, and our rules for which values count, were refined after results on those cases had been seen, though nothing was fitted to them."}, "values": {"host_band_gap_eV": 2.38, "stable_charges": [0, -1], "transition_levels": [{"charges": "0/-1", "above_valence_band_eV": 0.94, "below_conduction_band_eV": 1.43}], "capture_of_a_carrier": {"charge_before": 0, "captures": "electron", "zero_phonon_line_eV": 1.43, "relaxation_energy_eV": 0.13, "mean_phonon_energy_meV": 41, "huang_rhys_factor": 3.2, "classical_barrier_to_nonradiative_capture_eV": 3.24, "emission_peak_if_radiative_eV": 1.3, "emission_width_at_300_K_eV": 0.21}}}}, "formation_energy_from_the_elements_in_mid_gap": {"about": "The guest comes from its element at 0 K, and any atom that it replaces returns to its own, so no compound limits their chemical potentials. The Fermi level is in the middle of HSE06's gap, and each method has its own lowest charge there. The elements have r²SCAN's structures and magnetic orders in each method, but for weak moments and moves worth under 0.05 eV, and any change that r²SCAN found in a larger supercell is added in each. Unless it's noted otherwise, the r²SCAN and rev-vdW-DF2 values are VASP's, shifted by our DFT code's difference from it on single points in r²SCAN. The HSE06 value comes from the same code and supercells as its levels, with no dispersion forces. The rev-vdW-DF2 value comes from single points in VASP on r²SCAN's structures and spins, at each charge within 0.5 eV of the lowest in r²SCAN. HSE06's and rev-vdW-DF2's formation energies haven't been checked against measurements. HSE06's value rests on elemental Fe, and a hybrid is poorly suited to a magnetic metal.", "r²SCAN": {"program": "VASP, shifted towards our DFT code", "charge": -1, "energy_eV": 1.55}, "HSE06": {"program": "our DFT code", "charge": -1, "energy_eV": 0.95, "by_charge_with_fermi_level_at_valence_band_top_eV": {"0": 1.32, "−1": 2.09}}, "rev-vdW-DF2": {"program": "VASP, shifted towards our DFT code", "charge": -1, "energy_eV": 1.69}, "agreement": {"on_the_sign": "they agree", "spread_eV": 0.74, "spread_as_percent_of_the_mean_size": 53}}, "explaining_quantities": {"about": "These are for the first supercell, and the charges that came out stable, except those whose energy is only an estimate. Each functional relaxes from the last one's structure, and stops once it's predicted to gain under 8 meV more (16 in r²SCAN, after its first step), so distances may be a few hundredths of an Å off its own minimum, or still the last one's. One k-point can split bonds that should be equal, by as much as 6% for a soft centre in a narrow gap, and so a splitting of that size doesn't show a real distortion. A guest's move off its site may be false too. Orbitals are Kohn–Sham ones at the supercell's one k-point, which misses the band edges, and count from that functional's own valence-band top with no correction for the cell's charge, so they aren't transition levels. The nearest atoms needn't all be bonded.", "host_band_edges_on_r²SCAN's_structure_with_the_mean_potentials_aligned": {"r²SCAN": {"valence_band_top_eV": 0.0, "conduction_band_bottom_eV": 1.89}, "HSE06": {"valence_band_top_eV": -0.26, "conduction_band_bottom_eV": 2.03}}, "host_static_permittivity_in_r²SCAN_principal_values": [10.9, 10.9, 10.9], "r²SCAN": {"moments_and_shares": "within VASP's atomic spheres", "nearest_atoms_of_the_replaced_atom_Å": {"P": [2.36, 2.36, 2.36, 2.36]}, "by_charge": {"0": {"nearest_atoms_Å": {"P": [2.34, 2.34, 2.34, 2.34]}, "guest_off_its_site_Å": 0.0, "largest_move_of_a_host_atom_Å": 0.03, "the_cell's_moment_μB": 5, "moment_on_the_guest_μB": 3.59, "highest_filled_orbital": {"eV": -0.36, "percent_on_the_guest": 17}, "lowest_empty_orbital": {"eV": 0.82, "percent_on_the_guest": 88}}, "-1": {"nearest_atoms_Å": {"P": [2.33, 2.33, 2.33, 2.33]}, "guest_off_its_site_Å": 0.0, "largest_move_of_a_host_atom_Å": 0.04, "the_cell's_moment_μB": 4, "moment_on_the_guest_μB": 3.22, "highest_filled_orbital": {"eV": 0.69, "percent_on_the_guest": 87}, "lowest_empty_orbital": {"eV": 1.55, "percent_on_the_guest": 89}}, "-2": {"nearest_atoms_Å": {"P": [2.28, 2.28, 2.28, 2.28]}, "guest_off_its_site_Å": 0.0, "largest_move_of_a_host_atom_Å": 0.09, "the_cell's_moment_μB": 3, "moment_on_the_guest_μB": 2.54, "highest_filled_orbital": {"eV": 1.42, "percent_on_the_guest": 89}, "lowest_empty_orbital": {"eV": 2.23, "percent_on_the_guest": 15}}}}, "HSE06": {"moments_and_shares": "Hirshfeld's and Voronoi's, in our DFT code", "nearest_atoms_of_the_replaced_atom_Å": {"P": [2.36, 2.36, 2.36, 2.36]}, "by_charge": {"0": {"nearest_atoms_Å": {"P": [2.36, 2.36, 2.36, 2.36]}, "guest_off_its_site_Å": 0.0, "largest_move_of_a_host_atom_Å": 0.01, "the_cell's_moment_μB": 5, "moment_on_the_guest_μB": 3.88, "highest_filled_orbital": {"eV": -0.5, "percent_on_the_guest": 6}, "lowest_empty_orbital": {"eV": 1.65, "percent_on_the_guest": 55}}, "-1": {"nearest_atoms_Å": {"P": [2.37, 2.37, 2.37, 2.37]}, "guest_off_its_site_Å": 0.0, "largest_move_of_a_host_atom_Å": 0.04, "the_cell's_moment_μB": 4, "moment_on_the_guest_μB": 3.49, "highest_filled_orbital": {"eV": -0.22, "percent_on_the_guest": 13}, "lowest_empty_orbital": {"eV": 2.55, "percent_on_the_guest": 12}}}}, "DD-RSH-CAM": {"moments_and_shares": "Hirshfeld's and Voronoi's, in our DFT code", "nearest_atoms_of_the_replaced_atom_Å": {"P": [2.37, 2.37, 2.37, 2.37]}, "by_charge": {"0": {"nearest_atoms_Å": {"P": [2.38, 2.38, 2.38, 2.38]}, "guest_off_its_site_Å": 0.0, "largest_move_of_a_host_atom_Å": 0.02, "the_cell's_moment_μB": 5, "moment_on_the_guest_μB": 4.26, "highest_filled_orbital": {"eV": -0.55, "percent_on_the_guest": 3}, "lowest_empty_orbital": {"eV": 2.21, "percent_on_the_guest": 49}}, "-1": {"guest_off_its_site_Å": 0.0, "largest_move_of_a_host_atom_Å": 0.05, "the_cell's_moment_μB": 4, "moment_on_the_guest_μB": 3.73, "highest_filled_orbital": {"eV": -0.29, "percent_on_the_guest": 8}, "lowest_empty_orbital": {"eV": 2.72, "percent_on_the_guest": 3}}}}}, "structure": {"host": {"relaxed_in": "r²SCAN", "relaxed_by": "our DFT code", "cell": {"a": 5.459}, "sites": [["Ga", "3c", 0, 0.5, 0.5], ["Al", "1a", 0, 0, 0], ["P", "4e", 0.25, 0.25, 0.25]], "starting_structure": "an ordered model of a disordered alloy, made by putting other elements into a structure from the Materials Project or the Crystallography Open Database and relaxing it with the learned potential PET-OMat"}, "defect_in_r²SCAN": {"supercell_vectors_Å": [[-5.459, -5.459, 5.459], [-5.459, 5.459, 5.459], [-5.459, 0.0, -10.919]], "the_16_nearest_atoms_from_the_guest_by_charge_Å": {"0": [["P", 1.35, -1.35, -1.35], ["P", -1.35, -1.35, 1.34], ["P", 1.35, 1.35, 1.35], ["P", -1.35, 1.35, -1.35], ["Al", 0.0, -2.72, 2.72], ["Al", 0.0, 2.73, 2.72], ["Al", 0.0, -2.72, -2.73], ["Al", 0.0, 2.72, -2.73], ["Ga", -2.73, 2.72, 0.0], ["Ga", 2.73, 2.72, -0.01], ["Ga", -2.73, 0.0, 2.73], ["Ga", 2.73, 0.0, 2.73], ["Ga", -2.73, -2.74, -0.01], ["Ga", -2.73, 0.0, -2.73], ["Ga", 2.73, -2.74, 0.0], ["Ga", 2.73, 0.0, -2.73]], "-1": [["P", 1.35, -1.34, -1.34], ["P", 1.35, 1.34, 1.34], ["P", -1.35, 1.34, -1.34], ["P", -1.35, -1.34, 1.34], ["Al", 0.01, 2.71, 2.7], ["Al", -0.01, 2.71, -2.71], ["Al", -0.01, -2.71, 2.71], ["Al", 0.02, -2.71, -2.71], ["Ga", 2.72, 0.02, 2.71], ["Ga", -2.72, 0.02, -2.72], ["Ga", -2.72, -0.02, 2.72], ["Ga", -2.72, 2.72, -0.02], ["Ga", 2.72, 2.72, 0.01], ["Ga", 2.72, -0.02, -2.72], ["Ga", 2.72, -2.73, -0.03], ["Ga", -2.72, -2.73, 0.03]], "-2": [["P", 1.31, 1.32, 1.32], ["P", -1.31, 1.32, -1.32], ["P", 1.31, -1.32, -1.32], ["P", -1.31, -1.32, 1.32], ["Ga", 2.7, 2.7, 0.03], ["Ga", -2.7, 2.7, -0.04], ["Ga", 2.7, 0.05, 2.69], ["Ga", -2.7, 0.05, -2.7], ["Ga", -2.7, -0.05, 2.7], ["Al", -0.02, 2.71, -2.7], ["Ga", 2.7, -0.05, -2.7], ["Al", 0.02, 2.71, 2.7], ["Ga", -2.7, -2.71, 0.05], ["Ga", 2.71, -2.71, -0.05], ["Al", 0.04, -2.71, -2.71], ["Al", -0.04, -2.71, 2.71]]}}}, "notes": {"on all the methods": ["Charges from +3 to −3 were calculated, in a supercell of 48 atoms whose images lie 9.5 Å apart. There, at one mean-value k-point, away from Γ, VASP relaxed 52 defect structures with PBEsol, and then, with r²SCAN, the best at each charge that the defect held. A relaxation stops, often at its first step in the second functional, once it is predicted to gain under 4 meV more in the first or 8 meV in the second (16 after its first step), and that gain is counted. One that runs out of steps may have up to 50 meV left. The size correction (after Kumagai and Oba) uses a static permittivity of 10.9. Of the structures in PBEsol, 16 began from random distortions, at charges of +1, 0, −1 and −2. Where PBEsol left other forms near the best there, the lowest few were relaxed in r²SCAN too. That stage found no clearly lower state that is counted.", "Only the nearest neighbours are listed, so longer bonds may be left out.", "Every value leaves out spin–orbit coupling, which in r²SCAN narrows the host's gap by 0.02 eV (1%).", "The host was relaxed with its symmetry kept. On a coarser k-mesh that both codes took, VASP's gap with the supercell's PAW files differs from our DFT code's in HSE06 by +0.000 eV (+0.0%), and in DD-RSH-CAM by +0.007 eV (+0.3%).", "DD-RSH-CAM's share of exact exchange comes from the electronic permittivity in r²SCAN, and wasn't made self-consistent. Fitted to the screening in the random-phase approximation on r²SCAN's bands, its inverse range is 1.25 Å⁻¹.", "The search can still miss a lower structure. In 91 settled defects of a random sample, twelve further random starting structures at each charge that they held lowered the least energy at some Fermi level by over 0.1 eV in 11, in r²SCAN's first supercell. The median of those falls was 0.4 eV (17% of the gap), and the largest 1.9 eV. Counting unstable charges too, 27 of 424 states fell by over 0.1 eV. This record's values include no such further random structures.", "To scale any error here, 0.1 eV is 4.4% of this crystal's gap in HSE06. The tests and other runs of ours that the methods' notes cite mostly used earlier builds of the programs."], "on r²SCAN": ["At a charge of +2, HSE06's search found another spin lower, by up to 0.29 eV. That may not have been run or counted in r²SCAN, so its energy there may be too high, and a level wrong or missing.", "Aligned by the mean electrostatic potential, HSE06's valence-band top lies 0.26 eV below r²SCAN's, and its conduction-band bottom 0.14 eV above r²SCAN's, whose gap is 1.89 eV with the supercell's settings. Unless it is said below, a deep level stays put while those edges move, so its depth changes by that edge's shift.", "With r²SCAN, VASP also relaxed the states that are stable or nearly so in a larger supercell, of 96 atoms whose images lie 13.4 Å apart, and corrected them likewise. That changed their energies by −0.06 eV at 0, −0.03 eV at −1 and −0.07 eV at −2. One more state was run in that cell, but at a charge of +1, a carrier that was held in the first cell didn't stay localised there by our test, which can be too strict, so its energy is less sure. The results include those changes, while the structures and the relaxation that follows a capture are the first cell's. Any other charge takes the change of the nearest one that was repeated. Counting from the valence-band top, the first cell alone gave (0/−1) at 1.03 eV; (−1/−2) at 2.16 eV.", "No positive state was found to be stable in the gap (though the crossing (+1/0) lies only 0.23 eV inside the valence band).", "At a charge of −1, with four unpaired electrons and 93% of the atoms' spin on one Fe, it has 4 P at 2.33 Å, where Ga had 4 P at 2.36 Å. At a charge of −2, with three unpaired electrons and 94% of the atoms' spin on one Fe, it has 4 P at 2.28 Å, where Ga had 4 P at 2.36 Å. At a charge of 0, with five unpaired electrons and 86% of the atoms' spin on one Fe, it has 4 P at 2.34 Å, where Ga had 4 P at 2.36 Å.", "These energies put the crystal 3 meV per atom above its competing phases of other formulas, which is within the functional's error, so it is taken as level with them, which narrows the chemical potentials' range or fixes them.", "Of that relaxation, 0.04 eV is the correction for the cell's size, mostly for the ions' polarisation beyond it. The motion and its forces are only those within the cell. By the forces that set off that motion, the phonons' mean energy is 30 meV, and so the Huang–Rhys factor is 4.8. That makes the band 0.15 eV wide at half its height in the cold, and 0.21 eV at 300 K. The two states' parabolas cross 2.1 eV up, which is the classical barrier to capture without light. Any error in HSE06's gap passes into these energies. Stiff modes rule the phonons' mean energy, so the Huang–Rhys factor is a lower bound. This isn't the light of a transition within Fe's own d or f shells, which wasn't calculated. In our tests of an earlier version of this method in GaN, emission peaks were 0.15 to 0.9 eV too low, or 4 to 26% of its gap.", "Where Fe has a partly filled d or f shell, its levels are less sure, since r²SCAN misplaces such a shell. That near the conduction-band bottom, and at so high a charge, (−1/−2) may not lie in the gap at all, given the error of the correction for the cell's size.", "With the Fermi level at the valence-band top, the formation energy is 3.29 eV at a charge of +3. By these runs that charge is never stable, and in a larger cell the defect may not keep it.", "The chemical potentials rest on energies at 0 K in r²SCAN, by our DFT code, of the elements, the host and any competing phases, each relaxed within its symmetry and searched for lower magnetic states in small cells. Those phases were picked from lists of known and predicted crystals by earlier calculations and learned potentials' estimates, so one may have been missed. Unmeasured cells that seem to be only the host with a little of the guest weren't counted.", "The formation energy depends only on the difference between the two chemical potentials, and other pairs may give the same."], "on HSE06": ["Our DFT code then relaxed the perfect cell and eight of the defect's structures in HSE06, on the same lattice. The perfect cell's atoms hardly moved. The valence-band top and the gap of 2.29 eV are HSE06's by our DFT code for the crystal's own cell, whose atoms were relaxed likewise, but on a k-mesh and with its symmetry kept. That hardly changed the gap.", "At each structure's end our DFT code searched for a lower electronic state, with the net spin free. The atoms were held in that search, so it can miss a state that is lower only once they have moved. At a charge of +2 the state that counts is that search's, with three unpaired electrons, and lies 0.29 eV below the state with one unpaired electron from which the search began, which is part of its gain on relaxing.", "With r²SCAN, VASP also relaxed the states that are stable or nearly so in a larger supercell, of 96 atoms whose images lie 13.4 Å apart, and corrected them likewise. That changed their energies by −0.06 eV at 0, −0.03 eV at −1 and −0.07 eV at −2. One more state was run in that cell, but at a charge of +1, a carrier that was held in the first cell didn't stay localised there by our test, which can be too strict, so its energy is less sure. HSE06 wasn't run in that cell, and its energies at those charges are given the same changes. Any other charge takes the change of the nearest one that was repeated.", "As the Fermi level rises through the gap, the defect's charge goes from 0 to −1. (0/−1) lies 0.77 eV above the valence-band top and 1.52 eV below the conduction-band bottom. No positive state was found to be stable in the gap.", "Counting from the valence-band top, the study from r²SCAN's energies, in the same gap, has (0/−1) at 1.06 eV; (−1/−2) at 2.12 eV.", "At a charge of −1, with four unpaired electrons and 87% of the atoms' spin on one Fe, it has 4 P at 2.37 Å, where Ga had 4 P at 2.36 Å. At a charge of 0, with five unpaired electrons and 78% of the atoms' spin on one Fe, it has 4 P at 2.36 Å, where Ga had 4 P at 2.36 Å.", "The defect's own relaxation in HSE06 gained 0.12 eV at +3, 0.54 eV at +2, 0.05 eV at +1, 0.01 eV at 0, 0.05 eV at −1 and 0.05 eV at −2.", "At a charge of 0 the defect can capture an electron from the conduction-band bottom, which frees 1.52 eV. The atoms then move, by 0.9 amu^½ Å in mass-weighted distance, and give 0.12 eV to phonons, so the emission peaks at 1.41 eV. Of that relaxation, 0.05 eV is the correction for the cell's size, mostly for the ions' polarisation beyond it. The motion and its forces are only those within the cell. They relax too little within the cell for the phonons' energy to be told from noise, but by a classical estimate the band is 0.18 eV wide at half its height at 300 K. As it came, that energy is 39 meV, for a Huang–Rhys factor of 3.0, which is only for information. The two states' parabolas cross 4.3 eV up, which is the classical barrier to capture without light. Any error in HSE06's gap passes into these energies. This isn't the light of a transition within Fe's own d or f shells, which wasn't calculated. With so little relaxation the barrier can't be told from noise either. This hybrid's light, as it's calculated here, wasn't checked against measurement.", "Where Fe has a partly filled d or f shell, its levels are less sure, since its starting structures and spins come from semilocal functionals, and a hybrid too can misplace such a shell."], "on DD-RSH-CAM": ["Our DFT code then relaxed the perfect cell and eight of the defect's structures in DD-RSH-CAM, on the same lattice. The perfect cell's atoms moved by up to 0.01 Å, which gained 0.01 eV, and the defect's structures were given the same moves beforehand. The valence-band top and the gap of 2.38 eV are DD-RSH-CAM's by our DFT code for the crystal's own cell, whose atoms were relaxed likewise, but on a k-mesh and with its symmetry kept. That widened the gap by 0.01 eV. DD-RSH-CAM's share of exact exchange falls from 100% at short range to 11% at long range, which is the inverse of the crystal's electronic permittivity, and is half way between at 0.4 Å.", "At each structure's end our DFT code searched for a lower electronic state, with the net spin free. The atoms were held in that search, so it can miss a state that is lower only once they have moved. At a charge of +2 it found a state 0.40 eV lower, with a net moment of 3.0 μB, which isn't counted, since a carrier is in a band or a wide orbital there, which gains too much by exchange with itself in so small a cell. At a charge of +1 it found a state 0.52 eV lower, with a net moment of 4.0 μB, which isn't counted, since a carrier is in a band or a wide orbital there, which gains too much by exchange with itself in so small a cell.", "With r²SCAN, VASP also relaxed the states that are stable or nearly so in a larger supercell, of 96 atoms whose images lie 13.4 Å apart, and corrected them likewise. That changed their energies by −0.06 eV at 0, −0.03 eV at −1 and −0.07 eV at −2. One more state was run in that cell, but at a charge of +1, a carrier that was held in the first cell didn't stay localised there by our test, which can be too strict, so its energy is less sure. DD-RSH-CAM wasn't run in that cell, and its energies at those charges are given the same changes. Any other charge takes the change of the nearest one that was repeated.", "As the Fermi level rises through the gap, the defect's charge goes from 0 to −1. (0/−1) lies 0.94 eV above the valence-band top and 1.43 eV below the conduction-band bottom. No positive state was found to be stable in the gap.", "Counting from the valence-band top, the study from r²SCAN's energies, in HSE06's gap of 2.3 eV, has (0/−1) at 1.06 eV; (−1/−2) at 2.12 eV.", "At a charge of 0, with five unpaired electrons and 85% of the atoms' spin on one Fe, it has 4 P at 2.38 Å, where Ga had 4 P at 2.37 Å.", "In DD-RSH-CAM some of the charge is in a band at a charge of +3 and −2, so those are left out.", "The defect's own relaxation in DD-RSH-CAM gained 0.93 eV at +2, 0.43 eV at +1, 0.04 eV at 0 and 0.14 eV at −1.", "At a charge of 0 the defect can capture an electron from the conduction-band bottom, which frees 1.43 eV. The atoms then move, by 0.9 amu^½ Å in mass-weighted distance, and give 0.13 eV to phonons, so the emission peaks at 1.30 eV. Of that relaxation, 0.05 eV is the correction for the cell's size, mostly for the ions' polarisation beyond it. The motion and its forces are only those within the cell. By the forces that set off that motion, the phonons' mean energy is 41 meV, and so the Huang–Rhys factor is 3.2. That makes the band 0.17 eV wide at half its height in the cold, and 0.21 eV at 300 K. The two states' parabolas cross 3.2 eV up, which is the classical barrier to capture without light. Any error in DD-RSH-CAM's gap passes into these energies. Stiff modes rule the phonons' mean energy, so the Huang–Rhys factor is a lower bound. This isn't the light of a transition within Fe's own d or f shells, which wasn't calculated. This hybrid's light, as it's calculated here, wasn't checked against measurement.", "Where Fe has a partly filled d or f shell, its levels are less sure, since its starting structures and spins come from semilocal functionals, and a hybrid too can misplace such a shell."]}, "run_times": ["HSE06 single point, with a search for lower states, in our DFT code, 2 runs (48 atoms): 264 to 983 s each on 8 vCPUs (Intel Xeon).", "HSE06 relaxation, with a search for lower states, in our DFT code, 9 runs (48 atoms): 112 to 2,924 s each on 8 vCPUs (AMD EPYC, Intel Xeon).", "HSE06 band edges of the host in our DFT code, 2 runs (8 atoms): 19 to 21 s each on 16 vCPUs (Intel Xeon).", "HSE06 relaxation of the host's own cell in our DFT code (8 atoms): 9 s on 8 vCPUs (AMD EPYC).", "DD-RSH-CAM single point, with a search for lower states, in our DFT code, 2 runs (48 atoms): 128 to 2,204 s each on 8 vCPUs (AMD EPYC, Intel Xeon).", "DD-RSH-CAM relaxation, with a search for lower states, in our DFT code, 9 runs (48 atoms): 82 to 5,516 s each on 8 vCPUs (AMD EPYC, Intel Xeon).", "DD-RSH-CAM band edges of the host in our DFT code, 2 runs (8 atoms): 19 to 20 s each on 16 vCPUs (Intel Xeon).", "DD-RSH-CAM relaxation of the host's own cell in our DFT code (8 atoms): 35 s on 8 vCPUs (Intel Xeon).", "HSE06 single point of a reference in our DFT code, 2 runs (1 to 4 atoms): 28 to 43 s each on 8 vCPUs (AMD EPYC).", "r²SCAN single point, with a search for lower states, in our DFT code, 4 runs (48 atoms): 33 to 94 s each on 8 vCPUs (AMD EPYC).", "r²SCAN single point of a reference in our DFT code, 2 runs (1 to 4 atoms): 4 s each on 8 vCPUs (AMD EPYC)."]}